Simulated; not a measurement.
{"formula": "HfTiGa2", "space_group": "I4_1md", "property": "orbital make-up of the electronic states", "method": {"name": "r²SCAN, with Löwdin's projections of the states", "program": "our DFT code", "known_error": "In our tests on 61 crystals, our DFT code and VASP agreed within 0.05 eV on a centre and 1 point on a share nine times in ten, but another choice of orbitals often changes a share by 10 to 60% of itself, and typically moves a centre by 0.1 eV, or by 0.3 for an early metal's d and 0.7 for a metal's p."}, "notes": ["Our DFT code projects the states on free atoms' orbitals, made orthogonal by Löwdin's method, and our own script averages over energy, so counts and shares are approximate.", "A shell's centre is the mean energy of the middle 80% of its filled states, over all its element's atoms, and its marks are the means around their 10% and 90% points. Its count includes its share of the bonds, so a formally empty shell has one too.", "Energies are from the Fermi level, and states are counted down to −17 eV. A shell may have gaps between its marks, so its centre is a mean and needn't be a level. Weight in a distant band can pull a mark far out, and the centre too.", "Densities of states are of both spins, and are converged to about 5%, except beside narrow peaks and in dips. Those at the Fermi level are averaged over about 0.1 eV, so beside a steep edge they take in its tail.", "The rest of the states lies in shells that aren't named, such as most elements' outer s, or in no orbital, as between the atoms. Most metals' empty p shells aren't projected on, so their neighbours' counts and shares take in part of that weight.", "These states are calculated without spin–orbit coupling, which would split Hf 5d."], "caution": "The crystal's structure or ground state is in some doubt; see the notes after the results.", "structure": {"cell": {"a": 3.764, "c": 19.77}, "sites": [["Hf", "4a", 0, 0, 0], ["Ti", "4a", 0, 0, 0.3934], ["Ga", "4a", 0, 0, 0.5315], ["Ga", "4a", 0, 0, 0.8638]], "relaxed_in": "r²SCAN", "starting_structure": "a calculated one from the Open Quantum Materials Database"}, "values": {"filled_shells": {"Hf 5d": {"electrons_per_atom": 3.1, "centre_eV": -1.92, "lower_mark_eV": -6.0, "upper_mark_eV": -0.4}, "Ti 3d": {"electrons_per_atom": 2.8, "centre_eV": -1.17, "lower_mark_eV": -4.0, "upper_mark_eV": -0.2}, "Ga 4s": {"electrons_per_atom": 1.0, "centre_eV": -6.83, "lower_mark_eV": -9.4, "upper_mark_eV": -3.1}, "Ga 4p": {"electrons_per_atom": 2.5, "centre_eV": -2.73, "lower_mark_eV": -7.0, "upper_mark_eV": -0.8}}, "states_at_the_fermi_level_per_eV_per_atom": 0.35, "mean_states_per_eV_per_atom_in_ranges_from_the_fermi_level": {"−1.5 to 0 eV": 0.83, "−0.3 to 0 eV": 0.58, "0 to 0.3 eV": 0.44, "0 to 1.5 eV": 0.5}, "shares_at_the_fermi_level_percent": {"Ti 3d": 54, "Hf 5d": 32, "Ga 4p": 12, "the rest": 3}, "states_at_the_fermi_level_per_eV_per_atom_of_its_element": {"Hf 5d": 0.45, "Ti 3d": 0.76, "Ga 4s": 0.002, "Ga 4p": 0.082}}, "ground_state": {"method": "r²SCAN", "program": "our DFT code", "energy_above_hull_meV_per_atom": 42, "magnetic_order": "antiferromagnetic"}, "notes_on_the_results": {"notes": ["Within 1.5 eV of the Fermi level the density of states, per eV and atom and averaged over about 0.1 eV, is highest (1.01) at −0.60 eV. It stays above half of that from −2.28 to −0.12 eV, which reaches beyond those 1.5 eV. Within 1.5 eV of the Fermi level it is lowest (0.33) at +1.05 eV.", "The remaining notes are on the crystal's structure and ground state.", "Only some starts reach its moments, and DFT often gives such a metal moments that the real one lacks, so this one's may not be real."]}, "run_times": {"this_property": ["Our DFT code, r²SCAN single point with density of states (16 atoms, 196 k-points, 1,183-point k-mesh for the density of states, spin-polarised): 6.1 min on 16 vCPUs (AMD EPYC)."]}}